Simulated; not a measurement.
{"fragment": "CH2", "formula": "CH2", "covered_by": "CH3*, 4 in the cell, or 3.5 a nm²", "face": "NiSi₂(111)", "about": "Part of a network of reactions for the thermal atomic layer deposition of NiSi2 on itself. The slab was cut from the crystal at rev-vdW-DF2's lattice (a = 5.437 Å), and is 10.9 Å thick, with its lowest 50% of atoms held and Si outermost. In rev-vdW-DF2 it had the lowest surface energy of 18 endings of 9 low-index faces that aren't polar, each in its smallest cell, at chemical potentials midway between those of the film's equilibria with its two neighbouring solids. In rev-vdW-DF2's tests of this slab with Cl, CO and an adatom, a finer k-mesh than the energies' moved an energy of adsorption by up to 0.02 eV (2.5%), a wider cell (where the site was the same) by 0.009 eV (1.1%), and more held layers by 0.01 eV (1.2%), where the percentages are of those energies' mean size.", "method": "Plane-wave PAW DFT in our DFT code. rev-vdW-DF2 made the structures and vibrations, from starts that learned potentials proposed, and r²SCAN+rVV10, optB88-vdW and RPBE are single points on those structures. optB88-vdW is close kin to rev-vdW-DF2, so their agreement shows little. RPBE has no dispersion, so it binds large fragments too weakly, to the slab and to each other. A star marks what is adsorbed. Energies are electronic, with no zero-point energy unless they say so. PET-MAD ran with D3 dispersion. The slab is Ni36Si72, with its lowest 54 atoms held, in a cell of 1.15 nm² by 27.5 Å, with a dipole correction. Its k-mesh is 2×2 shifted for structures and 3×3 shifted for energies, which are extrapolated from a Gaussian smearing of 0.2 eV. Each energy had a search for lower electronic states. rev-vdW-DF2's also tested for a magnet, and the other methods have spin only where it found one. In a bond or a structure the slab's atoms are marked (s) and the layer's (l), and z is from the slab's highest atom under the layer alone. Atoms count as bonded within 1.22 times the sum of their covalent radii plus 0.1 Å, and hollows of different stacking aren't told apart. Wavenumbers are with the slab held still, so by the reduced mass the stretch of a bond to one of its atoms is too low, by up to about half where that atom is much the lighter. The layer is held still too, so the stretch of a heavy atom's bond to one of its light atoms can be several times too low. The layer's copies are spectators, and whatever the equation names is added to them. Every structure has that same count, which stay whole on the slab but are arranged anew, and its energy is taken against the layer alone, as its own search arranged it, which needn't be the lowest way. What is added can squeeze the spectators into the rest of a small cell, which can cost more than on a wide face at this coverage. Only a metal atom that is added, bare or in a complex, may bond to spectators, and not if one of its ligands is their like. Any other bond to one counts as another species, and so as another step. Whether such a layer would form, or last at a process's temperature, isn't tested here.", "the_layer_alone_in_rev-vdW-DF2": {"copies_by_their_bonds": {"C to 1 Si": 4}}, "known_errors": ["Against 9 binding energies of H, O and small molecules on Ru, Rh and Ir, derived from measurements, the mean absolute error was 0.33 eV (29% of the mean size) in rev-vdW-DF2, 0.49 (43%) in r²SCAN+rVV10, 0.33 (29%) in optB88-vdW and 0.29 (25%) in RPBE. In rev-vdW-DF2, all of them were too strong. RPBE's error is mostly that of NH₃ and two alkanes, which it binds too weakly or not at all. In rev-vdW-DF2, 7 differences between them of over 0.2 eV (0.61 on average) were 25% off, and 100% had the right sign. So rev-vdW-DF2 missed our pass mark (0.2 eV and 25%, with differences under 50% off and 85% right in sign). Trends between faces are barely tested. No measured case had a halogen, a precursor or a large ligand, or was on Mo or a compound.", "That check is of clean faces. Among spectators only two values were checked, water's binding among O on Ru and CO's barrier to burning among O on Rh (with 0.44 of a layer, against the measured 0.5), and the mean absolute error was 0.18 eV (20% of the mean size) in rev-vdW-DF2, 0.33 (37%) in r²SCAN+rVV10, 0.18 (21%) in optB88-vdW and 0.27 (30%) in RPBE. These are too few for a pass.", "A lower arrangement may exist. A fragment that is no step's reactant has seldom had such a start.", "Of 161 random states and tops on covered faces, a search twice as long from another seed found one lower by over 0.1 eV for 29 (18%), by 1.12 eV at most, and only a higher one for 25. It found one for 1 of the 2 that had none.", "In 14 random cases with no spin in the narrower cells, VASP's r²SCAN+rVV10 gave the saddles' heights over their two ends within 0.008 eV of this program's on average (1.0% of their mean size), and 0.04 eV at worst."], "search": "The learned potential PET-MAD relaxed 65 starts, and then 32 changes to the lowest. Some were set aside, as a spectator broke up (7 starts). Another learned potential relaxed the lowest again. DFT relaxed 4 of the proposed structures.", "reaction": "CH4(g) → CH2* + H2(g)", "its_energy_eV": {"covered": {"rev-vdW-DF2": 1.06, "r²SCAN+rVV10": 1.12, "optB88-vdW": 1.05, "RPBE": 1.49, "range": "0.44 eV, 37% of their mean size (0.07 eV without RPBE)", "signs": "agree"}, "clean": {"rev-vdW-DF2": 1.07, "r²SCAN+rVV10": 1.13, "optB88-vdW": 1.05, "RPBE": 1.46}}, "rise_from_the_clean_face_eV": {"rev-vdW-DF2": -0.01, "r²SCAN+rVV10": -0.01, "optB88-vdW": -0.01, "RPBE": 0.03, "range": "0.04 eV, of values near zero (0.00 eV without RPBE)", "signs": "too near zero to tell"}, "in_rev-vdW-DF2": {"bonded": "C to 1 Ni and 1 Si", "bonded_on_the_clean_face": "C to 1 Ni and 1 Si", "bonds_to_the_slab_Å": {"C1–Si(s)": [1.83], "C1–Ni(s)": [2.1]}, "own_bonds_Å": {"C1–H2": 1.1, "C1–H3": 1.1}, "bader_charge_e": -0.9, "bader_charges_e": {"C1": -0.95, "H2": 0.02, "H3": 0.02}, "work_function_eV": {"the_layer_alone": 4.28, "with_it": 4.22}, "wavenumbers_cm-1": "174 333 610 657 726 806 1336 2982 3053", "to_the_nearest_spectators_Å": ["H2–H(l) 2.25", "H3–H(l) 2.26", "C1–H(l) 4.24"], "structure_Å": "C1 0.00 0.00 1.21; H2 0.64 -0.68 1.80; H3 -0.27 0.89 1.79; Ni(s) 0.81 0.47 -0.67; Si(s) -1.22 -0.71 0.05; H(l) 0.75 -2.88 2.23; H(l) -2.11 2.13 2.23; H(l) 3.59 2.07 2.15"}, "run_times": ["a search for a fragment's layers with the learned potential PET-MAD (180 atoms): 7,710 s on 16 vCPUs (AMD EPYC).", "anneals by molecular dynamics, and relaxations with a learned potential, and not DFT (124 atoms): 94 s on one shared H100.", "relaxations with a learned potential, and not DFT, 2 runs (124 to 127 atoms): 1 s each on one shared H100.", "rev-vdW-DF2 relaxation of a slab in our DFT code, 8 runs (124 to 127 atoms): 78 to 371 s each on 16 vCPUs (AMD EPYC, Intel Xeon).", "rev-vdW-DF2 single point on a slab in our DFT code, with a search for lower electronic states, 3 runs (124 to 127 atoms): 67 to 1,067 s each on 16 vCPUs (AMD EPYC, Intel Xeon).", "a search for a fragment's poses with the learned potential PET-MAD (111 atoms): 145 s on 16 vCPUs (AMD EPYC).", "a search for a fragment's poses among spectators with the learned potential PET-MAD (127 atoms): 284 s on 16 vCPUs (Intel Xeon).", "r²SCAN+rVV10 single point on a slab in our DFT code, with a search for lower electronic states, 2 runs (124 to 127 atoms): 214 to 462 s each on 16 vCPUs (AMD EPYC, Intel Xeon).", "optB88-vdW single point on a slab in our DFT code, with a search for lower electronic states, 2 runs (124 to 127 atoms): 69 to 78 s each on 16 vCPUs (AMD EPYC).", "RPBE single point on a slab in our DFT code, with a search for lower electronic states, 2 runs (124 to 127 atoms): 50 to 87 s each on 16 vCPUs (AMD EPYC).", "rev-vdW-DF2 force constants of an adsorbate by finite differences in our DFT code (127 atoms): 439 s on 16 vCPUs (AMD EPYC)."]}